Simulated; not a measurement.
{"formula": "Zn2Pt2O7", "space_group": "Fd-3m", "property": "electric field gradients and quadrupole couplings", "method": {"name": "r²SCAN", "program": "dft", "known_error": "In our tests on 74 crystals, none a known magnet or with a U, 83 quadrupole couplings lay typically 10% from the measured ones, but small ones can be far off, and in four salts with nearly degenerate d orbitals Fe's Mössbauer splittings were mostly 1.6 to 3 times too large."}, "notes": ["The gradients are for atoms at rest. Vzz is the tensor's principal value of largest size. A coupling is the size of eQVzz/h, for the isotope's tabulated quadrupole moment Q (Stone, IAEA, INDC(NDS)-0833, 2021). A site's number counts its element's sites in the structure's order.", "Spin–orbit coupling is left out, which can move the gradients at and beside Pt. In our tests it moved some heavy elements' by next to nothing, and Bi's in Bi₂Se₃ by over half.", "The gradients are those of the magnetic state, whose order, uneven filling of the orbitals or slight distortion can give a site a gradient or an asymmetry that the structure's symmetry forbids. Where it makes a site's atoms differ, the largest is given. An NQR line leaves out the hyperfine field of that order, which would split it.", "The remaining notes are on the crystal's structure and ground state.", "Without a U, r²SCAN can turn an insulating oxide or halide with moments into a metal.", "r²SCAN can give a metal moments that are too large, or that the real one lacks, and can choose the wrong order."], "caution": "Some of these results are doubtful; see the notes after them.", "values": {"sites": {"Zn": {"Vzz_1e21_V_per_m2": -3.89, "asymmetry": 0.0, "Vzz_axis": "along ⟨111⟩ (towards a neighbouring O)", "isotope": "67Zn", "quadrupole_coupling_size_MHz": 11.5, "highest_NQR_line_MHz": 3.44}, "Pt": {"Vzz_1e21_V_per_m2": null}, "O1": {"Vzz_1e21_V_per_m2": 0.0}, "O2": {"Vzz_1e21_V_per_m2": 9.19, "asymmetry": 0.81, "isotope": "17O", "quadrupole_coupling_size_MHz": 5.69, "highest_NQR_line_MHz": 1.55}}}, "structure": {"origin_choice": 2, "cell": {"a": 9.828}, "sites": [["Zn", "16c", 0, 0, 0], ["Pt", "16d", 0.5, 0.5, 0.5], ["O", "8a", 0.125, 0.125, 0.125], ["O", "48f", 0.4104, 0.125, 0.125]], "relaxed_in": "r²SCAN", "starting_structure": "a calculated one from the Alexandria database"}, "ground_state": {"method": "r²SCAN", "program": "dft", "energy_above_hull_meV_per_atom": 126, "magnetic_order": "ferromagnetic"}, "notes_on_the_results": {"notes": ["In 10²¹ V/m², Vzz comes out as −1.97 (asymmetry 0.00) at Pt. That isn't given as a value, since it's what is left of large parts that cancel, on which our codes have disagreed.", "Among the atoms of Zn, Vzz lies along 4 different directions.", "At O2, a coarser mesh of k-points may change the gradient by up to a quarter, or by 0.04 × 10²¹ V/m² where it is small.", "Where the asymmetry is near 1, Vzz's sign and axis say little.", "The remaining notes are on the crystal's structure and ground state.", "Spin–orbit coupling takes the ground state's largest spin moment from 0.29 to 0.18 μB."]}, "run_times": {"this_property": ["r²SCAN single point with electric field gradients, 2 runs (22 atoms, spin-polarised): 20 s (7×7×7 k-mesh) and 24 s (9×9×9 k-mesh) on 16 vCPUs (AMD EPYC)."]}}